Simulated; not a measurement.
{"formula": "Sr2Zn5Al", "space_group": "Cmcm", "property": "plasma frequency and Fermi velocity", "method": {"name": "r²SCAN", "program": "The DFT code and BoltzTraP2 26.3.1", "known_error": "In our tests on 28 metals, its plasma frequencies missed the measured ones by 13% in the median and were mostly too high, most of all in the magnets Fe and FeSn, at 1.7 and 2.6 times the measured."}, "notes": ["BoltzTraP2 interpolated the bands from 1848 irreducible k-points. The sums over the Fermi surface are at 300 K, without spin–orbit coupling. The plasma frequency is Drude's, unscreened. All electrons are taken to have one mean free path λ, which isn't calculated. Correlations that make electrons heavier are left out."], "values": {"plasma_frequency_eV": 3.57, "rms_fermi_velocity_1e5_m_per_s": 4.39, "resistivity_times_mean_free_path_1e-16_ohm_m2": 18.3, "lowest_plasma_frequency_eV": 2.8, "highest_plasma_frequency_eV": 4.13, "resistivity_times_mean_free_path_along_best_axis_1e-16_ohm_m2": 14.0, "resistivity_times_mean_free_path_along_worst_axis_1e-16_ohm_m2": 29.0}, "structure": {"cell": {"a": 4.56, "b": 16.756, "c": 9.176}, "sites": [["Sr", "4a", 0, 0, 0], ["Sr", "4c", 0, 0.2089, 0.25], ["Zn", "4c", 0, 0.4051, 0.25], ["Zn", "8f", 0, 0.1813, 0.6096], ["Zn", "8f", 0, 0.3487, 0.5142], ["Al", "4c", 0, 0.5636, 0.25]], "relaxed_in": "r²SCAN", "starting_structure": "a calculated one from the Alexandria database"}, "ground_state": {"method": "r²SCAN", "program": "dft", "energy_above_hull_meV_per_atom": 62, "magnetic_order": "none"}, "notes_on_the_results": {"notes": ["The plasma frequency is 4.13 eV along a, 3.65 along c and 2.80 along b, with a root mean square of 3.57. On their own k-mesh, these sums have 0.56 states per eV and atom at the Fermi level.", "The resistivity times λ is 14.0 × 10⁻¹⁶ Ω m² along a, 17.3 along c and 29.0 along b, with a harmonic mean of 18.3."]}, "run_times": {"this_property": ["r²SCAN single point with band energies, 9 runs (16 atoms, 144 k-points): from 15 s (bands at 56 k-points) to 1.8 min (bands at 1,848 k-points) on 16 vCPUs (AMD EPYC), summing to 5.5 min.", "BoltzTraP2, band interpolation and Boltzmann transport, 5 runs (16 atoms, 10 bands): from 3 s (56 irreducible k-points) to 23 s (1,848 irreducible k-points) on 4 vCPUs (AMD EPYC), summing to 40 s.", "Together these used 91 vCPU-minutes."]}}